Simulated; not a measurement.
{"property": "migration barrier of a dopant or an impurity", "host": "Si", "host_structure": "diamond-cubic", "guest": "S", "defect": "interstitial S", "charge": 0, "unpaired_electrons": 0, "choice_of_charge": "A rough first look in r²SCAN tried the charges +2, 0 and −2, and set aside −2, for which it had no lowest form that held its carriers. This one was taken as the lowest of the rest over part of the gap. It needn't be the stable one at a given Fermi level.", "definition": "The highest point of the lowest path that was found on which the guest can travel without end in at least one direction, counted from the defect's lowest form (a form is a relaxed local minimum), at a fixed charge and spin. As for diffusion in equilibrium, the path needn't pass through that form, though a guest that starts there has to get out of it first. The guest may take a host atom's site while that atom stays beside it (within 3.3 Å for the lowest form, unless the path has a lower one, and about 4.7 Å on the way, or 0.3 Å more in the larger cell). It leaves out the energy to form the defect, and any trapping at others.", "method": "Plane-wave PAW DFT in our DFT code, on the host's r²SCAN lattice, with the supercell fixed and all atoms free. Forms were relaxed from many starts and joined by climbing-image elastic bands, in r²SCAN at 420 eV, in 64 sites with 2×2×2 k-points. The search then went on from its low forms and hops in 216 sites with one mean-value k-point. In all it took 42 relaxations and 47 bands in r²SCAN. r²SCAN's barrier is from single points on the deciding structures, at 520 eV with 2×2×2 k-points. HSE06's adds to each of those the change from r²SCAN to HSE06 in the 64-site cell, where both relaxed the forms and the bands. HSE06 had no search of its own. The barrier has no spin polarisation. Single points at 420 eV, with the searches' k-points, then tested the lowest form and the highest saddle against r²SCAN's triplet and, if that lay under 2.5 eV above, against a start with opposite spins. Warnings about magnetism can come from those. There is no zero-point, thermal, spin–orbit or added dispersion term.", "known_errors": "Against measured barriers of interstitials, r²SCAN missed 13 in covalent semiconductors, mostly silicon, by 0.11 eV on average (at worst 0.75 too low); 5 of H, Li and He in TiO₂, SnO₂ and In₂O₃ by 0.42 eV on average (at worst 1.15 too low); and 10 loosely measured ones, most in nitrides, by 0.43 eV on average (at worst 1.15 too low). HSE06 did about as well. None was of a halogen or in HfO₂, ZrO₂ or Al₂O₃, and a measured barrier can include trapping or be along a harder direction. The search can miss a lower form or path. A second one, with other random starts and twice the effort, moved 3 of 97 barriers by over 0.1 eV. VASP, on the same structures, came within 0.02 eV of 18 r²SCAN barriers of closed-shell defects in hosts with a gap, on average, and 0.11 at worst.", "migration_barrier_eV": {"r2SCAN": 1.48, "HSE06": 1.59}, "r2SCAN_barrier_is_for_travel": "in all three dimensions", "directions": {"about": "These are r²SCAN's as relaxed, and those by extent count from form A. Directions and planes are in the conventional cell, and stand for their equivalents, which together may span more dimensions than one path does. All but the lowest had a lighter search, and so are upper bounds.", "r2SCAN_barriers_by_extent_of_travel_eV": {"in all three dimensions": 1.51}}, "path": {"about": "Structures and energies here are r²SCAN's as relaxed, before the final single points, and energies count from form A. A letter stands for all of a form's copies by symmetry, and a hop may be taken either way. Up to five of the lowest forms are listed, with those on the path. Other atoms than those named may lie well off their sites. A hop's end can differ from its form's energy, since with few k-points the copies do, and since nearly alike structures count as one form.", "forms": {"A": {"r2SCAN_energy_eV": 0.0, "is": "S between the sites. Nearest to the guest are 2 Si at 2.10 Å."}}, "hops": [{"hop": 1, "between": ["A", "A"], "largest_moves": "S by 1.7 Å and Si by 1.1 Å", "r2SCAN_energies_along_it_eV": [0.14, 0.68, 1.51, 0.81, 0.07, 0.02, 0.0], "is_the_highest": true}], "a_sequence_of_hops_that_repeats": [1], "at_the_highest_saddle": "Nearest to the guest are 3 Si at 2.10 to 2.23 Å."}, "r2SCAN_as_relaxed_by_sites_in_the_supercell_eV": {"64": 1.51, "216": 1.51, "64, for the larger cell's form and saddle": 1.52}, "structures": {"about": "The cells are the host's r²SCAN ones. The atoms are those within 4.5 Å of the guest, in Å from it, as r²SCAN relaxed them. The saddle needn't lie beside the lowest form.", "space_group": "Fd-3m (227)", "conventional_cell_ang": [[5.444, 0.0, 0.0], [0.0, 5.444, 0.0], [0.0, 0.0, 5.444]], "supercell_ang": [[0.0, -16.332, 0.0], [-16.332, 0.0, 0.0], [0.0, 0.0, -16.332]], "lowest_form": ["S 0.00 0.00 0.00", "Si -0.35 1.77 1.07", "Si 1.77 -0.35 -1.07", "Si -1.54 0.10 2.24", "Si 0.10 -1.54 -2.24", "Si -2.69 -1.32 0.70", "Si -1.32 -2.69 -0.70", "Si -1.46 2.89 -0.64", "Si 2.89 -1.46 0.64", "Si -2.66 1.37 -2.00", "Si 1.37 -2.66 2.00", "Si -1.30 0.00 -3.39", "Si 0.00 -1.30 3.39", "Si 1.41 2.81 2.13", "Si 2.81 1.41 -2.13", "Si -4.06 0.02 -0.66", "Si 0.02 -4.06 0.66"], "highest_saddle": ["S 0.00 0.00 0.00", "Si 2.06 0.32 0.31", "Si -0.61 -1.14 1.81", "Si -0.49 1.84 -1.17", "Si -1.75 -2.47 0.29", "Si -1.71 0.38 -2.54", "Si 2.83 -1.13 -1.24", "Si -3.00 -0.99 -1.09", "Si 1.16 -2.31 -2.41", "Si -1.71 0.42 3.11", "Si -1.67 3.17 0.33", "Si 2.71 1.89 1.77", "Si -0.22 -3.68 -1.05", "Si -3.00 1.75 1.65", "Si 1.17 -2.26 2.91", "Si -0.22 -0.95 -3.79", "Si 1.17 3.03 -2.37", "Si -4.33 0.38 0.28", "Si 1.13 3.11 3.00"]}, "warnings_in_any_run_including_those_set_aside": {"cutoff_below_recommended": "The cutoff of 420 eV is below the recommended 500 eV.", "lost_moment": "An atom or the cell lost its initial magnetic moment.", "barrier_in_doubt": "Irregular forces or failed SCFs left it unclear whether the highest-energy image is a first-order saddle point.", "neb_end_point": "The last end point has a residual force of 0.0891 eV/Å, so the barrier from this end point is underestimated.", "gap_may_close": "The band gap may be spurious or overestimated because this calculation uses exact exchange with too few k-points."}, "run_times": ["a first look at one charge, with several r²SCAN relaxations side by side, in our DFT code (65 atoms): 338 s on 16 vCPUs (AMD EPYC).", "a stretch of the search, which is many r²SCAN relaxations and elastic bands, in our DFT code, 3 runs (65 to 217 atoms): 1,504 to 6,372 s each on 16 vCPUs (AMD EPYC).", "r²SCAN single point, in our DFT code, 2 runs (65 atoms): 19 to 28 s each on 16 vCPUs (AMD EPYC).", "r²SCAN single point, at the higher cutoff and on the finer mesh, in our DFT code, 2 runs (217 atoms): 150 to 176 s each on 16 vCPUs (AMD EPYC).", "relaxations in r²SCAN and then in HSE06, in our DFT code (65 atoms): 105 s on 16 vCPUs (AMD EPYC).", "elastic bands in r²SCAN and then in HSE06, with their ends' relaxations, in our DFT code (65 atoms): 760 s on 16 vCPUs (AMD EPYC).", "HSE06 single point, in our DFT code (65 atoms): 78 s on 16 vCPUs (AMD EPYC).", "r²SCAN single points that test a closed shell against spin-polarised states, in our DFT code (217 atoms): 362 s on 16 vCPUs (AMD EPYC).", "r²SCAN and HSE06 single points that test a closed shell against spin-polarised states, in our DFT code, 2 runs (65 atoms): 517 to 621 s each on 16 vCPUs (AMD EPYC)."]}